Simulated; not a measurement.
{"formula": "BaNiSn", "space_group": "Pnma", "property": "relaxed structure and formation energy", "method": {"name": "r²SCAN", "program": "dft", "known_error": "On alloys and other crystals with few anions or none in our tests, it missed measured formation enthalpies by 0.05 eV per atom and volumes by 1.5% on average. Its competing phases and elements may have used any of our builds. Put on one zero, their energies agreed within 0.13 meV per atom in nine of ten, but about one magnetic run in fifty ended in another state."}, "notes": ["A learned potential took the relaxation's first steps, and DFT finished it. No distortion of lower symmetry was looked for, except any that an order of spins or orbitals brings, so the crystal may be unstable against one.", "The values with spin–orbit coupling rest on a further run, with no atom moved. All the others leave it out.", "The hull is built from a list of measured and predicted phases of these elements, in the same method. Most of those were relaxed by a learned potential and then loosely by DFT, which in a few left the potential's cell as it was.", "In our tests the cohesive energies of 22 transition metals missed by 0.4 eV per atom on average, and a compound carries its elements' errors in proportion.", "The states at the Fermi level are averaged over about 0.1 eV.", "The formation energy is relative to bcc Ba, ferromagnetic fcc Ni and grey Sn.", "Our list of phases has no other structure of this formula, so none was compared.", "r²SCAN puts grey tin, the reference for Sn, about 0.1 eV per atom too far below white tin, the metal (against the real difference in Mehl et al., arXiv:2010.07168). So a metal's formation energy can be about 0.1 eV too high for each Sn atom, as our fit to measured intermetallics also finds, with a wide scatter. That changes its energy above the hull only where elemental Sn is a competing phase."], "values": {"formation_energy_eV_per_atom": -0.485, "energy_above_hull_meV_per_atom": 79, "cohesive_energy_eV_per_atom": 3.8, "band_gap_eV": 0.0, "states_at_fermi_level_per_eV_per_atom": 0.66, "unenhanced_sommerfeld_coefficient_mJ_per_K2_per_mol_of_atoms": 1.56, "density_g_per_cm3": 6.14, "volume_Å3_per_atom": 28.36, "magnetic_order": "none", "formation_energy_with_spin_orbit_eV_per_atom": -0.488, "band_gap_with_spin_orbit_eV": 0.0, "states_at_fermi_level_with_spin_orbit_per_eV_per_atom": 0.68, "dimensions_of_bonding": 3, "is_polar": false, "nearest_neighbours_Å": {"Ni–Sn": 2.51, "Ba–Ni": 3.08}, "neighbours": {"Ba": "4 Ni (1 at 3.08, 1 at 3.49 and 2 at 3.64 Å) and 7 Sn at 3.66 to 3.79 Å", "Ni": "3 Sn (2 at 2.51 and 1 at 2.53 Å), 2 Ni at 2.65 Å and 4 Ba (1 at 3.08, 1 at 3.49 and 2 at 3.64 Å)", "Sn": "3 Ni (2 at 2.51 and 1 at 2.53 Å) and 7 Ba at 3.66 to 3.79 Å"}, "lowest_mixture_of_other_formulas": [{"formula": "BaSn", "space_group": "Cmcm", "share_of_atoms": 0.667, "formation_energy_eV_per_atom": -0.846, "structure_is_from": "the Materials Project"}, {"formula": "Ni", "share_of_atoms": 0.333}], "energy_above_that_mixture_meV_per_atom": 79}, "structure": {"cell": {"a": 6.053, "b": 4.431, "c": 12.689}, "sites": [["Ba", "4c", 0.1234, 0.25, 0.1406], ["Ni", "4c", 0.0864, 0.25, 0.4599], ["Sn", "4c", 0.3696, 0.25, 0.8697]], "relaxed_in": "r²SCAN", "before_relaxation": {"source": "a guess, made by putting other elements into another crystal's structure, and relaxing or resizing it with learned potentials", "space_group": "Pnma", "cell": {"a": 6.09, "b": 4.41, "c": 12.581}, "sites": [["Ba", "4c", 0.125, 0.25, 0.1373], ["Ni", "4c", 0.089, 0.25, 0.4605], ["Sn", "4c", 0.3712, 0.25, 0.8679]]}}, "notes_on_the_results": {"notes": ["The relaxed crystal is itself among the listed phases, one built by analogy with a form of BaNiGe.", "No lower state came from starting with parallel or opposed spins."]}, "run_times": {"relaxation_and_ground_state": ["The learned potential PET-OMat, first guess at the structure, which DFT may not use (12 atoms): 7 s on 4 vCPUs (AMD EPYC).", "r²SCAN single point, 8 runs (12 atoms): from 20 s (96 k-points, light settings) to 70 s (96 k-points, spin-polarised, light settings) on 4 vCPUs (Intel Xeon), summing to 5.7 min.", "r²SCAN single point, 4 runs: from 7 s (12 atoms, 96 k-points, spin-polarised, light settings) to 41 s (24 atoms, 48 k-points, spin-polarised, light settings) on 16 vCPUs, summing to 83 s.", "r²SCAN relaxation (12 atoms, 120 k-points, 5 steps): 19 s on 16 vCPUs (Intel Xeon).", "r²SCAN single point with band energies (12 atoms, 140 k-points, bands at 147 k-points): 9 s on 16 vCPUs (AMD EPYC).", "r²SCAN single point with density of states (12 atoms, 64 k-points, 512-point k-mesh for the density of states): 18 s on 16 vCPUs (Intel Xeon).", "r²SCAN+SOC single point with density of states (12 atoms, 64 k-points, 512-point k-mesh for the density of states): 24 s on 16 vCPUs (AMD EPYC).", "Together these used 64 vCPU-minutes."]}}